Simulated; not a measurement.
{"about": "The threshold displacement energy is the least kinetic energy that one atom of a crystal has to be given for a defect to be left behind. It decides which ions and electrons damage the crystal in plasma etching, ion implantation and electron microscopy, and it depends strongly on the direction of the kick.", "case": "Se, bonded to 3 W, in WSe2 (2H structure), kicked in one direction (about 3° off the line of one of its bonds, towards that neighbour, 3° from pointing at a bonded neighbour)", "series": ["Displacing Se, bonded to 3 W, in WSe2 (2H structure), as the kick's direction (indexed in hexagonal axes) changes", "Displacing an atom X, bonded to 3 A, in crystals AX2 of the 2H structure, with the kick's direction fixed (about 3° off the line of one of its bonds, towards that neighbour, 3° from pointing at a bonded neighbour), as the crystal changes"], "method": "Born–Oppenheimer molecular dynamics in r²SCAN, in VASP (plane waves to 300 eV, the PAW files W_sv, Se, the Γ point alone, no spin, and Gaussian smearing of 0.1 eV), in a cell of 150 atoms at the lattice constants of r²SCAN+rVV10. One atom of the relaxed crystal is given the kick, and our own velocity Verlet integrator moves the atoms on VASP's forces. Friction on the half of the atoms that lie farthest from the kick stands in for the rest of the crystal. A trajectory ends once every atom is back on a site of its own element, though not necessarily its first one, or once the damage has stopped changing. What is left is then relaxed, and counts as damage if an atom is still out of place and the cell lies over 0.5 eV above the perfect one. The kick is raised in strides of 20%, or more while no atom gets far, and the first stride that leaves damage is halved. Where an atom first went over 1.8 bonds and came back, at under two thirds of the threshold, the kicks 9.5% on either side are tried too. This is the bulk crystal, in which the next layer stops an atom that would leave a monolayer.", "limits": "The nuclei are classical and start at rest, with no thermal or zero-point motion, which would blur the threshold. The electrons stay in their lowest state without spin, so excited states and doping play no part. The cell as a whole is neutral, though a vacancy and an interstitial in it can take opposite charges. Damage counts as lasting if it's still there at the end, however small the barrier to its healing, so much of it may not survive at room temperature. A stronger kick doesn't always leave more damage, and a narrow window of damage can be missed between the kicks that were tried, or below them.", "tests_of_the_method": "The cell's size, the friction and the rules for ending a trajectory were tested without DFT, on 180 thresholds in eight classical models of Si, diamond, SiC, GaN, CdTe, quartz and MgO, against longer runs in cells of about 4,000 atoms with no friction, and with the damage relaxed in both. Of the thresholds for any damage, 60% were the same and 86% within 20%, but 8% differed by over a factor of 1.5, and those for a vacancy and an interstitial did about as well. In the same models a search in steps of 9.5% found a lower window of damage in a tenth of the cases, a median 30% lower. The PAW files' errors at short range are from two free atoms' energy in r²SCAN, in VASP at 400 eV, less that with all electrons, in PySCF. Of 24 relaxed vacancy–interstitial pairs that were drawn at random (in Al2O3, AlN, GaAs, Ge, MgO, Si3N4, SiC, SiGe, SiO2), and run for 0.5 ps at about 250 K, 24 lasted. ", "lab_check": "In crystals of this sort these thresholds haven't been checked against measurements. In oxides, the same method's least thresholds for O came out 60% and 72% under two measured ones.", "crystal_in_r²SCAN": {"name": "WSe2 (2H structure)", "axes_in_which_directions_are_indexed_Å": {"a": [3.305, 0.0, 0.0], "b": [-1.653, 2.863, 0.0], "c": [0.0, 0.0, 13.18]}, "volume_per_atom_Å³": 20.78, "masses_Da": {"W": 183.84, "Se": 78.97}, "shortest_distance_between_the_supercell's_images_Å": 15.8, "the_struck_atom's_bonds_Å": {"W": [2.53, 2.53, 2.53]}, "note": "The cell, and so its axes and volume, are r²SCAN+rVV10's.", "the_struck_atom's_Bader_charge": -0.55, "mean_Bader_charges": {"W": 1.09, "Se": -0.55}}, "direction": {"name": "about 3° off the line of one of its bonds, towards that neighbour, 3° from pointing at a bonded neighbour", "unit_vector": [-0.621, -0.368, 0.692], "atoms_near_its_line": [{"element": "W", "ahead_Å": 0.45, "aside_Å": 2.49}, {"element": "W", "ahead_Å": 0.48, "aside_Å": 2.49}, {"element": "Se", "ahead_Å": 2.3, "aside_Å": 2.4}, {"element": "W", "ahead_Å": 2.53, "aside_Å": 0.12}, {"element": "Se", "ahead_Å": 4.36, "aside_Å": 1.74}, {"element": "Se", "ahead_Å": 4.38, "aside_Å": 1.67}]}, "threshold_displacement_energy_in_r²SCAN": {"for_any_lasting_damage": {"eV": 34.2, "between_eV": [32.6, 35.7]}, "for_a_vacancy_and_an_interstitial": {"eV": 34.2, "between_eV": [32.6, 35.7]}, "about": "Each is the middle of the two kicks that it lies between. The second needs an empty site: one that is left over when as many sites as possible are each given an atom of their own, within 0.8 of their shortest bond, or 0.65 for an atom of another element that has a nearer site. The second is usually sought up to three times the first, or 153 eV. The first also counts switched bonds and swapped atoms, if they cost over 0.5 eV. Either counts damage among any of the crystal's elements, and not only the struck one."}, "kicks_tried_in_r²SCAN": [{"kick_eV": 6.91, "outcome": "no damage: the crystal healed", "farthest_move_of_the_struck_atom_Å": 0.7, "most_kinetic_energy_of_another_atom_eV": 3.5, "fs": 81, "steps": 19, "drift_in_energy_as_percent_of_the_kick": 1.2}, {"kick_eV": 11.9, "outcome": "no damage: the crystal healed", "farthest_move_of_the_struck_atom_Å": 1.12, "most_kinetic_energy_of_another_atom_eV": 6.7, "fs": 413, "steps": 73, "drift_in_energy_as_percent_of_the_kick": 1.2}, {"kick_eV": 17.2, "outcome": "no damage: the crystal healed", "farthest_move_of_the_struck_atom_Å": 1.44, "most_kinetic_energy_of_another_atom_eV": 10.2, "fs": 425, "steps": 82, "drift_in_energy_as_percent_of_the_kick": -0.3}, {"kick_eV": 20.6, "outcome": "no damage: the crystal healed", "farthest_move_of_the_struck_atom_Å": 1.64, "most_kinetic_energy_of_another_atom_eV": 12.6, "fs": 378, "steps": 76, "drift_in_energy_as_percent_of_the_kick": 0.5}, {"kick_eV": 24.8, "outcome": "no damage: the crystal healed", "farthest_move_of_the_struck_atom_Å": 1.88, "most_kinetic_energy_of_another_atom_eV": 15.5, "fs": 388, "steps": 85, "drift_in_energy_as_percent_of_the_kick": -0.3}, {"kick_eV": 29.7, "outcome": "no damage: the crystal healed", "farthest_move_of_the_struck_atom_Å": 2.18, "most_kinetic_energy_of_another_atom_eV": 19.0, "fs": 615, "steps": 123, "drift_in_energy_as_percent_of_the_kick": -0.2}, {"kick_eV": 32.6, "outcome": "no damage: the crystal healed", "farthest_move_of_the_struck_atom_Å": 2.35, "most_kinetic_energy_of_another_atom_eV": 21.1, "fs": 613, "steps": 125, "drift_in_energy_as_percent_of_the_kick": -0.5}, {"kick_eV": 35.7, "outcome": "damage (empty sites: 1 W; atoms between sites or sharing one: 1 Se and 1 W)", "farthest_move_of_the_struck_atom_Å": 2.51, "most_kinetic_energy_of_another_atom_eV": 23.5, "stored_energy_eV": 9.05, "fs": 1519, "steps": 251, "drift_in_energy_as_percent_of_the_kick": -1.2}], "course_of_the_weakest_damaging_kick_in_r²SCAN": {"kick_eV": 35.7, "columns": ["fs", "the struck atom's distance from its site, Å", "its kinetic energy, eV", "the cell's potential energy, eV"], "rows": [[6.09, 0.56, 31.66, 3.95], [8.71, 0.78, 25.05, 10.27], [13.79, 1.08, 4.87, 25.97], [20.2, 1.09, 2.77, 12.29], [27.2, 0.84, 7.35, 4.93], [42.1, 0.27, 7.61, 9.19], [63.45, 0.74, 6.27, 13.15], [93.94, 1.69, 2.69, 22.05], [137.82, 2.43, 0.37, 26.88], [208.29, 2.02, 1.14, 25.76], [310.75, 0.33, 0.64, 22.03], [465.52, 0.64, 0.81, 20.63], [692.94, 0.4, 0.62, 18.42], [1040.77, 0.66, 0.5, 17.15]], "highest_potential_energy": {"eV": 27.15, "as_percent_of_the_kick": 76, "fs": 130.8, "the_struck_atom's_distance_from_its_site_Å": 2.36}, "most_kinetic_energy_of_another_atom": {"element": "W", "eV": 23.46, "fs": 24.9}, "closest_approaches_Å": {"Se–Se": 1.98, "Se–W": 1.53, "W–W": 2.23}, "error_of_the_PAW_files_for_two_free_atoms_that_close_as_percent_of_the_kick": {"Se–Se": 0.0, "Se–W": -2.6, "W–W": 0.2}}, "what_it_leaves_in_r²SCAN": {"kick_eV": 35.7, "the_struck_atom_ends": "on its own site, 0.1 Å from its start", "empty_sites": [{"element": "W", "from_the_struck_atom's_site_Å": 2.53}], "atoms_out_of_place": 2, "those_atoms": [{"atom": "another W (number 61)", "moved_Å": 2.78, "nearest_site": "Se", "from_that_site_Å": 1.39, "from_the_nearest_empty_site_or_its_periodic_image_Å": 2.78, "shares_that_site_with_number": 149, "neighbours_Å": [["Se", 2.28], ["Se", 2.49], ["Se", 2.49], ["W", 2.53], ["W", 2.53], ["Se", 2.58], ["W", 3.16]]}, {"atom": "another Se (number 149)", "moved_Å": 0.97, "nearest_site": "Se", "from_that_site_Å": 0.97, "from_the_nearest_empty_site_or_its_periodic_image_Å": 5.0, "shares_that_site_with_number": 61, "neighbours_Å": [["W", 2.28], ["W", 2.65], ["Se", 2.96], ["Se", 2.99], ["Se", 3.0]]}], "atoms_that_took_a_like_atom's_site": 0, "stored_energy_eV": 9.05, "stored_as_percent_of_the_kick": 25}, "energies_by_method": {"about": "Single points in VASP, without spin, on the r²SCAN structures from the kick of 35.7 eV, each less the perfect cell's energy in the same method. They show how far the methods agree on the energies behind the threshold, and aren't thresholds themselves.", "potential_energy_of_its_highest_frame": {"r²SCAN": {"eV": 27.15}, "PBEsol": {"eV": 25.16, "percent_over_r²SCAN": -7.3}, "RPBE": {"eV": 25.71, "percent_over_r²SCAN": -5.3}, "HSE06": {"eV": 28.43, "percent_over_r²SCAN": 4.7}, "with_other_settings": {"r²SCAN on four k-points": {"eV": 27.07, "percent_over_r²SCAN": -0.3}}, "the_methods_agree_on_its_sign": true}, "energy_stored_in_the_relaxed_damage": {"r²SCAN": {"eV": 9.05}, "PBEsol": {"eV": 8.7, "percent_over_r²SCAN": -3.8}, "RPBE": {"eV": 9.01, "percent_over_r²SCAN": -0.4}, "HSE06": {"eV": 9.62, "percent_over_r²SCAN": 6.3}, "with_other_settings": {"r²SCAN on four k-points": {"eV": 9.04, "percent_over_r²SCAN": 0.0}}, "the_methods_agree_on_its_sign": true}, "spin": "In r²SCAN, a start from parallel moments on the atoms around the damage finds no lower state with spin."}, "projectiles_from_r²SCAN's_threshold_for_any_damage": {"about": "The least energy with which each could hand a free atom of this element 34.2 eV, in one head-on collision. These aren't a real ion's thresholds: it loses energy on its way in and pushes on several atoms at once, but in a compound can hand on more by way of another element's atom.", "ions_eV": {"H": 687.0, "He": 186.0, "B": 80.7, "F": 54.7, "Ar": 38.3, "As": 34.2, "Xe": 36.5}, "electron_keV": 721.0}, "structures": {"about": "Lengths are in Å, positions are Cartesian, and atoms are counted from 0.", "primitive_cell": {"symbols": ["W", "W", "Se", "Se", "Se", "Se"], "cell": [[3.3054, 0.0, 0.0], [-1.6527, 2.8625, 0.0], [0.0, 0.0, 13.1797]], "positions": [[0.0, 1.9084, 3.2949], [1.6527, 0.9542, 9.8848], [0.0, 1.9084, 8.2177], [1.6527, 0.9542, 4.962], [1.6527, 0.9542, 1.6278], [0.0, 1.9084, 11.5519]]}, "struck_atom_of_the_primitive_cell": 2, "supercell_in_primitive_vectors": [[3, 2, -1], [2, 3, 1], [5, 0, 0]], "struck_atom_of_the_supercell": {"number": 2, "starts_at": [0.0, 1.908, 8.22]}, "supercell_after_the_kick_of_35.7_eV": {"symbols": ["W", "W", "Se", "Se", "Se", "Se", "W", "W", "Se", "Se", "Se", "Se", "W", "W", "Se", "Se", "Se", "Se", "W", "W", "Se", "Se", "Se", "Se", "W", "W", "Se", "Se", "Se", "Se", "W", "W", "Se", "Se", "Se", "Se", "W", "W", "Se", "Se", "Se", "Se", "W", "W", "Se", "Se", "Se", "Se", "W", "W", "Se", "Se", "Se", "Se", "W", "W", "Se", "Se", "Se", "Se", "W", "W", "Se", "Se", "Se", "Se", "W", "W", "Se", "Se", "Se", "Se", "W", "W", "Se", "Se", "Se", "Se", "W", "W", "Se", "Se", "Se", "Se", "W", "W", "Se", "Se", "Se", "Se", "W", "W", "Se", "Se", "Se", "Se", "W", "W", "Se", "Se", "Se", "Se", "W", "W", "Se", "Se", "Se", "Se", "W", "W", "Se", "Se", "Se", "Se", "W", "W", "Se", "Se", "Se", "Se", "W", "W", "Se", "Se", "Se", "Se", "W", "W", "Se", "Se", "Se", "Se", "W", "W", "Se", "Se", "Se", "Se", "W", "W", "Se", "Se", "Se", "Se", "W", "W", "Se", "Se", "Se", "Se"], "cell": [[6.6108, 5.7251, -13.1797], [1.6527, 8.5876, 13.1797], [16.5269, 0.0, 0.0]], "positions": [[-0.01, 1.88, 3.38], [1.69, 1.01, 9.88], [0.06, 1.95, 8.21], [1.66, 0.93, 5.01], [1.63, 0.96, 1.67], [-0.01, 1.91, 11.46], [3.3, 1.9, 3.33], [5.01, 0.99, 9.88], [3.35, 1.94, 8.22], [4.96, 0.94, 4.97], [4.94, 0.95, 1.64], [3.35, 1.94, 11.54], [1.64, 4.76, 3.35], [3.35, 3.85, 9.88], [1.7, 4.8, 8.21], [3.31, 3.81, 5.0], [3.29, 3.8, 1.68], [1.7, 4.8, 11.54], [6.6, 1.9, 3.3], [8.28, 1.04, 9.85], [6.61, 1.95, 8.2], [8.25, 0.95, 4.96], [8.26, 0.95, 1.63], [6.64, 1.98, 11.53], [4.95, 4.77, 3.32], [6.64, 3.87, 9.85], [4.98, 4.79, 8.19], [6.61, 3.81, 4.97], [6.59, 3.81, 1.64], [5.0, 4.8, 11.53], [3.3, 7.63, 3.32], [5.02, 6.69, 9.85], [3.33, 7.62, 8.2], [4.96, 6.68, 4.97], [4.94, 6.67, 1.64], [3.38, 7.63, 11.53], [9.91, 1.91, 3.3], [11.55, 1.52, 9.58], [9.74, 2.06, 8.02], [11.55, 0.94, 4.98], [11.57, 0.96, 1.65], [9.93, 2.06, 11.46], [8.25, 4.77, 3.29], [9.87, 3.93, 9.79], [8.24, 4.85, 8.13], [9.9, 3.82, 4.96], [9.91, 3.82, 1.64], [8.29, 4.84, 11.51], [6.61, 7.63, 3.29], [8.31, 6.71, 9.83], [6.67, 7.58, 8.14], [8.26, 6.68, 4.95], [8.25, 6.68, 1.62], [6.68, 7.62, 11.52], [4.95, 10.49, 3.3], [6.69, 9.45, 9.79], [5.0, 10.28, 8.02], [6.61, 9.53, 4.96], [6.6, 9.54, 1.63], [5.09, 10.44, 11.46], [13.21, 1.9, 3.33], [12.63, -0.33, 10.92], [13.35, 2.06, 8.09], [14.85, 0.92, 5.01], [14.87, 0.95, 1.68], [13.17, 2.01, 11.56], [11.56, 4.77, 3.31], [13.28, 3.9, 9.81], [11.6, 4.88, 8.17], [13.18, 3.81, 5.01], [13.22, 3.81, 1.67], [11.58, 4.83, 11.46], [9.91, 7.63, 3.29], [11.62, 6.75, 9.84], [9.98, 7.68, 8.17], [11.55, 6.69, 4.97], [11.57, 6.67, 1.64], [9.97, 7.67, 11.51], [8.26, 10.49, 3.29], [10.0, 9.56, 9.85], [8.37, 10.49, 8.17], [9.91, 9.54, 4.96], [9.91, 9.54, 1.63], [8.32, 10.48, 11.47], [6.6, 13.35, 3.32], [8.36, 12.42, 9.83], [6.8, 13.41, 8.12], [8.26, 12.39, 4.97], [8.26, 12.41, 1.64], [6.66, 13.26, 11.58], [14.84, 4.77, 3.37], [16.59, 3.83, 9.87], [14.96, 4.84, 8.2], [16.51, 3.8, 5.03], [16.47, 3.78, 1.77], [14.91, 4.8, 11.51], [13.22, 7.63, 3.31], [14.94, 6.73, 9.87], [13.3, 7.7, 8.2], [14.86, 6.7, 5.0], [14.87, 6.66, 1.67], [13.28, 7.68, 11.53], [11.56, 10.49, 3.3], [13.29, 9.59, 9.87], [11.65, 10.54, 8.2], [13.21, 9.55, 4.97], [13.22, 9.53, 1.64], [11.63, 10.53, 11.53], [9.91, 13.35, 3.32], [11.64, 12.45, 9.87], [10.01, 13.4, 8.2], [11.57, 12.39, 4.97], [11.56, 12.41, 1.64], [9.96, 13.38, 11.53], [16.52, 7.63, 3.33], [18.23, 6.71, 9.88], [16.6, 7.69, 8.21], [18.17, 6.68, 5.0], [18.16, 6.67, 1.68], [16.58, 7.66, 11.55], [14.87, 10.5, 3.3], [16.6, 9.58, 9.88], [14.95, 10.55, 8.21], [16.52, 9.55, 4.98], [16.52, 9.53, 1.65], [14.94, 10.54, 11.55], [13.22, 13.35, 3.3], [14.93, 12.45, 9.88], [13.29, 13.4, 8.21], [14.87, 12.4, 4.96], [14.87, 12.4, 1.64], [13.27, 13.4, 11.55], [18.17, 10.49, 3.3], [19.91, 9.52, 9.85], [18.27, 10.6, 8.28], [19.82, 9.54, 4.97], [19.82, 9.53, 1.64], [18.26, 10.44, 11.56], [16.52, 13.36, 3.3], [18.27, 12.46, 10.04], [16.65, 13.39, 8.28], [18.18, 12.4, 4.96], [18.18, 12.4, 1.63], [16.51, 13.47, 11.55], [19.83, 13.35, 3.3], [21.96, 12.11, 9.59], [20.04, 13.48, 8.54], [21.47, 12.39, 4.98], [21.48, 12.4, 1.64], [19.37, 13.11, 12.36]]}}, "run_times": ["r²SCAN+rVV10 relaxation of the crystal's own cell in VASP (6 atoms): 767 s on 16 vCPUs (AMD EPYC).", "r²SCAN relaxation in VASP (150 atoms): 704 s on 32 vCPUs (AMD EPYC).", "a leg of a r²SCAN trajectory in VASP, 10 runs (150 atoms): 1,049 to 7,312 s each on 32 vCPUs (AMD EPYC).", "r²SCAN relaxation after a trajectory, in VASP (150 atoms): 692 s on 32 vCPUs (AMD EPYC).", "single points in VASP (r²SCAN, PBEsol, RPBE), 3 runs (150 atoms): 282 to 442 s each on 32 vCPUs (AMD EPYC, Intel Xeon).", "single point in VASP (r²SCAN), 4 runs (150 atoms): 403 to 1,816 s each on 32 vCPUs (AMD EPYC, Intel Xeon).", "single points in VASP (r²SCAN, HSE06), 3 runs (150 atoms): 3,413 to 4,397 s each on 32 vCPUs (AMD EPYC, Intel Xeon).", "r²SCAN single point in VASP, with Bader's charges by critic2 (150 atoms): 245 s on 32 vCPUs (AMD EPYC)."]}